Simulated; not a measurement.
{"formula": "SrAl4O7", "space_group": "C2/c", "property": "point defect", "of": {"defect": "Al vacancy", "site": ["Al", "8f", 0.1215, 0.4402, 0.7654]}, "method": {"name": "r²SCAN supercell at one k-point, searched from several starting structures in PBEsol, corrected for its size, and set against HSE06's band edges", "program": "VASP 6.6.1, with our DFT code for the band edges and the permittivity, and pydefect 0.10.1 for the correction", "known_error": "This sort of defect wasn't checked systematically, but donors' levels deeper than 0.1 eV were 0.4 eV from measured ones on average, and anion vacancies' 0.6 eV; formation energies were 0.5 eV off for Schottky and Frenkel pairs, nearly all in halides, and a like calculation of neutral oxygen vacancies was 0.8 eV off."}, "notes": ["The remaining notes are on the crystal's structure and ground state.", "The gap in r²SCAN is typically 20 to 30% too narrow, by our tests."], "caution": "Some of these results are doubtful; see the notes after them.", "values": {"host_band_gap_eV": 5.55, "stable_charges": [2, 1, 0, -1, -2, -3], "transition_levels": [{"charges": "+2/+1", "above_valence_band_eV": 0.26, "below_conduction_band_eV": 5.29}, {"charges": "+1/0", "above_valence_band_eV": 0.68, "below_conduction_band_eV": 4.87}, {"charges": "0/-1", "above_valence_band_eV": 1.38, "below_conduction_band_eV": 4.17}, {"charges": "-1/-2", "above_valence_band_eV": 1.63, "below_conduction_band_eV": 3.92}, {"charges": "-2/-3", "above_valence_band_eV": 3.31, "below_conduction_band_eV": 2.23}], "formation_energy_with_fermi_level_at_valence_band_top_eV": {"+2": 5.05, "+1": 5.31, "0": 5.99, "-1": 7.37, "-2": 9.0, "-3": 12.31}, "formation_energy_with_fermi_level_in_mid_gap_eV": 3.45, "growth_for_these_energies": {"favours_the_defect": "most", "chemical_potentials_from_elements_at_0_K_eV": {"Al": -6.64}, "in_equilibrium_with": ["the phases into which the crystal would decompose, in its place", "O₂ gas at 1000 K and 1 bar", "solid SrAl₁₂O₁₉ from the Materials Project", "solid Sr₄Al₁₄O₂₅ from the Materials Project"]}, "opposite_growth": {"chemical_potentials_from_elements_at_0_K_eV": {"Al": 0.0}, "in_equilibrium_with": ["the phases into which the crystal would decompose, in its place", "elemental Al"], "adds_to_formation_energy_eV": 6.64}, "unpaired_electrons": {"+2": 1, "+1": 0, "0": 1, "-1": 2, "-2": 1, "-3": 0}}, "structure": {"cell": {"a": 13.059, "b": 9.03, "c": 5.549, "beta": 106.18}, "sites": [["Sr", "4e", 0, 0.1894, 0.25], ["Al", "8f", 0.1215, 0.4402, 0.7654], ["Al", "8f", 0.1685, 0.0867, 0.7942], ["O", "4e", 0, 0.475, 0.25], ["O", "8f", 0.119, 0.0377, 0.045], ["O", "8f", 0.1249, 0.259, 0.6704], ["O", "8f", 0.1903, 0.445, 0.0971]], "relaxed_in": "r²SCAN", "starting_structure": "a measured one from the Crystallography Open Database"}, "ground_state": {"method": "r²SCAN", "program": "our DFT code", "energy_above_hull_meV_per_atom": 13, "magnetic_order": "none"}, "notes_on_the_results": {"notes": ["Charges from +3 to −3 were calculated, in a supercell of 96 atoms whose images lie 10.6 Å apart. There, at one mean-value k-point, away from Γ, VASP relaxed 52 defect structures with PBEsol, and then, with r²SCAN, the best at each charge that the defect held. A relaxation stops, often at its first step in the second functional, once it is predicted to gain under 4 meV more in the first or 8 meV in the second, and that gain is counted. One that runs out of steps may have up to 50 meV left. The size correction (after Kumagai and Oba) uses a static permittivity of 5.8 to 9.1 by axis. Of two sites it is on the one that is lowest at a charge of −3, by 0.99 eV in PBEsol. Its other charges were started only there, and on another site its levels may differ.", "Aligned by the mean electrostatic potential, HSE06's valence-band top lies 0.84 eV below r²SCAN's, and its conduction-band bottom 0.23 eV above r²SCAN's, whose gap is 4.48 eV with the supercell's settings. Unless it is said below, a deep level stays put while those edges move, so its depth changes by that edge's shift.", "At a charge of −3, its 4 nearest O (at first 1.72 to 1.81 Å away) move by 0.3 to 0.6 Å outwards. At a charge of −2, with one unpaired electron and 80% of the atoms' spin on one O, one Al atom nearby moves 1.0 Å, to lie between two empty sites, and then has 4 O at 1.77 Å. At a charge of −1, with two unpaired electrons and 86% of the atoms' spin on three O, its 4 nearest O (at first 1.72 to 1.81 Å away) move by 0.2 to 0.4 Å outwards. At a charge of 0, with one unpaired electron and 82% of the atoms' spin on one O, one O atom nearby moves 1.0 Å away from the site, and then has 1 O at 1.52 Å and 1 Al at 1.83 Å, while 2 other O atoms move 0.6 to 0.7 Å. At a charge of +1, one O atom nearby moves 2.2 Å, into the empty site, and then has 1 O at 1.37 Å.", "These energies put the crystal 13 meV per atom above its competing phases of other formulas, which is within the functional's error, so it is taken as level with them, which narrows the chemical potentials' range or fixes them.", "At a charge of −3 the defect can capture a hole from the valence-band top, which frees 3.31 eV. Its luminescence isn't settled, since the run at a charge of −2 with the atoms held didn't finish.", "At a charge of +1 and −1 at least one starting structure didn't settle, or rearranged the whole cell, and is left out. At a charge of −1 or above, the vacancy's holes can bond the anions around it in many ways. So further starting structures brought those anions together, or moved one towards the empty site. The most promising new structures, if any, were also relaxed in r²SCAN, and count where it finds them clearly lower. A still lower one isn't ruled out. That near the valence-band top, and at so high a charge, (+2/+1) may not lie in the gap at all, given the error of the correction for the cell's size.", "With the Fermi level at the valence-band top, the formation energy is 6.25 eV at a charge of +3. By these runs that charge is never stable, and in a larger cell the defect may not keep it.", "O₂ is taken as no richer than at 1000 K and 1 bar, and all else is at 0 K. With the Fermi level less than 1.44 eV below the conduction-band bottom its energy is below zero, so it would form until it had pushed the Fermi level back.", "The size correction reaches 2.5 eV, so the energy at a charge of −3 is less sure. The level (+2/+1) lies inside r²SCAN's own valence band, and would leave the gap if it moved with that edge to HSE06's. The level (+1/0) lies inside r²SCAN's own valence band, and would leave the gap if it moved with that edge to HSE06's. By this method, the last hole at a charge of +2 and +1 is bound hardly more deeply, if at all, than one that traps itself in the perfect crystal, which gains 0.90 eV with its self-interaction avoided. So it may belong or pass to the host, and those charges may not be stable. Its structure at a charge of +2 isn't described here, and may differ by bonds that are broken or made. Each charge's spin was chosen at a k-point that splits degenerate levels, and in PBEsol unless another came close there, so a higher one may be the true one. Only the nearest neighbours are listed, so longer bonds may be left out. HSE06 often makes so wide a gap too narrow, by a few tenths of an eV or, in the widest, by over 2 eV, so levels may lie further from one edge or both than is given, and one just inside the true gap may be missed. The edges' error also passes into the formation energies of charged states, and of those with a shallow or localised carrier."]}, "run_times": {"this_property": ["Our DFT code, r²SCAN single point (24 atoms, 32 k-points): 7 s on 4 vCPUs (AMD EPYC 9R45).", "Our DFT code, HSE06 single point (24 atoms, 24 k-points): 47 s on 16 vCPUs (AMD EPYC).", "Our DFT code, r²SCAN single point with band energies (24 atoms, 60 k-points, bands at 4 k-points): 12 s on 4 vCPUs (AMD EPYC).", "Our DFT code, r²SCAN DFPT Γ-point phonons, permittivity and Born charges with their ground state (24 atoms, 32 k-points, further k-points of its own for the field's response): 2.1 min on 4 vCPUs (Intel Xeon 6975P-C).", "pydefect, finite-size charge corrections, 55 runs: 2 to 4 s each on 4 vCPUs, summing to 2.3 min.", "Its runs, timed or not, include those on the perfect crystal, and any on an element, but not those behind its hull of competing phases."]}}